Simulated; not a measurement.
{"material": "amorphous SiO₂/largely crystalline HfO₂ with an oxide layer of 75% Ca and 25% Sc", "family": "dipole layers between amorphous silica and largely crystalline hafnia", "design": {"dopant": "Ca", "codopant": "Sc", "share": 25}, "added_cations_1e14_per_cm2": {"Ca": 5.44, "Sc": 1.81}, "method": "Learned potentials made this structure. NEP89 quenched the two films, and PET-MAD relaxed them, and then, with every mass set to 25 u, melted the middle of the stack at 5000 K, held it at 3200 K for 4.5 ps, cooled it to 1400 K in 9 ps and then to 100 K, and relaxed it. r²SCAN at 500 eV (PAW, Γ point, dipole correction) then relaxed it for up to 12 steps, towards 0.12 eV/Å. Atoms tagged 0 stayed where the potentials put them, and those tagged 2 moved as one body. The undoped stacks' and crystalline oxides' values were calculated beforehand in the DFT code, with the same PAW files. A threshold shift is the vacuum step of a blank, which is the same stack with a layer of HfO₂, less this stack's.", "check_against_measurements": "This method missed its check: for six elements, differences between mean shifts were 0.32 V off, where 0.25 was allowed and predicting no change gives 0.44. That supports a large change's direction, and not its size. The other quantities are unchecked. No measured shift was compared for Ca. Measured with Sc alone, in other stacks: −0.05 V for a whole film of its oxide, with fixed charge taken out (Adachi et al., ECS Transactions 11(4), 157, 2007).", "limits": "There is no silicon channel, gate metal or fixed charge, and the layer was put at the interface by hand. The potentials have no explicit long-range electrostatics. PET-MAD's energies favour large dipoles more than r²SCAN's do, so it probably exaggerates differences between layers. The slab's free faces can set its gap. The melt's height is fixed by an assumed volume for each oxide, which the added thickness mostly repeats.", "note": "This is one small glass. Its step scatters from glass to glass by 0.6 to 1.2 V, depending on the layer, so only the mean of many is a prediction. A state's shares are as the DFT code divides it among the atoms, and another division would give other shares.", "zero_of_the_shifts": "The blank only adds HfO₂ to HfO₂, which should shift nothing, yet its vacuum step lies 0.26 ± 0.05 V from that of the stack with no layer, for an unknown cause. So the zero of these shifts is unsure by about that much, and those from the blank were mostly more negative than the measured ones.", "threshold_shift_of_all_cells_V": {"mean": -0.64, "standard_error": 0.078, "cells": 128, "mean_from_the_stack_with_no_layer": -0.376}, "r2SCAN": {"vacuum_step_hafnia_less_silica_eV": -0.164, "slab_gap_eV": 3.796, "highest_filled_state_shares": {"O": 0.95, "Si": 0.0, "Hf": 0.04, "Sc": 0.0, "Ca": 0.01}, "lowest_empty_state_shares": {"O": 0.64, "Si": 0.18, "Hf": 0.01, "Sc": 0.0, "Ca": 0.17}, "threshold_shift_V": -1.298, "largest_force_left_eV_per_angstrom": 0.287, "dopants": {"Ca": {"effective_coordination_number": 4.48, "oxygen_bond_angstrom": 2.31, "share_of_its_oxygens_on_Si": 0.23, "share_of_its_oxygens_on_Hf": 0.77}, "Sc": {"effective_coordination_number": 5.2, "oxygen_bond_angstrom": 2.08, "share_of_its_oxygens_on_Si": 0.18, "share_of_its_oxygens_on_Hf": 0.91}}, "Si_O_Si_bridges": 46, "oxygens_on_one_Si": 5, "O_O_bonds": 0}, "structure_from_the_learned_potentials": {"cell_angstrom": [10.5, 10.5, 29.0], "elements": "O Si O O O O O O O O O O O Si Si Si O O Si Si O O O O Si Si O Si Si O Si O Si O O O O Si O Si Si O O O Si O O O O O Si O O O O O O O Si O Si O Si O O Si Si Si Si O O O Hf O O Hf Hf O O O O O O O O O O O O Hf O O O Hf O Hf O O O O O O Hf O Hf O O Hf Hf Hf O O Hf O O O Hf Hf O O O O Hf O Hf Hf O Hf O Hf O Hf O O Hf Hf O O O Hf O O O Hf Sc O Ca Ca O O O Ca O Ca O Ca O Ca O O Sc", "tags": "01100111000100001100110111110001100100111000001010010110000111100011001111121122222111212221111211212221112211212222112211212122112221122211121211111111111111111", "positions_angstrom": [[9.02, 7.674, 6.303], [8.231, 7.776, 12.412], [3.373, 7.151, 10.991], [6.569, 7.898, 8.913], [5.704, 0.952, 7.954], [5.275, 8.724, 11.777], [7.513, 6.347, 12.828], [2.566, 1.755, 9.936], [7.184, 9.766, 6.365], [5.627, 4.313, 5.737], [6.888, 3.154, 7.621], [1.242, 3.08, 11.783], [9.786, 10.264, 6.262], [10.114, 6.482, 6.641], [3.222, 9.884, 6.583], [6.782, 3.162, 5.993], [6.824, 1.373, 16.371], [9.673, 7.67, 13.126], [4.653, 4.762, 7.002], [9.652, 3.538, 6.277], [5.702, 6.218, 10.624], [0.871, 7.354, 11.041], [3.261, 10.345, 8.135], [5.809, 2.672, 10.01], [6.302, 5.283, 13.198], [2.071, 6.706, 10.165], [2.21, 0.791, 12.486], [0.628, 7.053, 12.687], [9.175, 4.836, 8.899], [6.327, 1.685, 5.503], [5.993, 0.391, 6.431], [7.334, 10.208, 10.29], [1.274, 10.002, 11.857], [0.166, 2.249, 6.136], [3.303, 5.57, 6.578], [0.173, 5.41, 12.411], [5.41, 5.811, 7.968], [2.508, 6.942, 6.995], [3.705, 8.884, 15.878], [5.555, 2.536, 11.619], [7.697, 8.817, 9.649], [2.224, 7.022, 8.587], [3.272, 8.268, 6.502], [9.987, 6.098, 8.233], [8.67, 9.215, 6.793], [1.891, 0.118, 5.962], [8.358, 7.828, 10.783], [4.352, 3.371, 7.839], [6.105, 1.069, 12.072], [10.084, 5.055, 5.831], [0.534, 0.724, 6.665], [9.82, 4.178, 10.248], [1.067, 7.062, 6.283], [1.983, 9.783, 10.36], [6.227, 3.845, 12.327], [8.748, 9.251, 8.415], [8.274, 3.358, 5.421], [9.363, 3.619, 7.861], [5.638, 2.512, 8.428], [10.32, 0.054, 11.565], [6.089, 9.946, 12.577], [3.956, 2.666, 11.956], [0.628, 4.474, 11.208], [4.597, 10.316, 5.863], [0.81, 0.624, 8.295], [6.348, 6.304, 9.168], [2.508, 2.102, 11.53], [4.828, 7.157, 11.638], [2.168, 0.381, 9.184], [7.698, 5.417, 9.163], [5.32, 10.218, 13.968], [1.817, 5.094, 10.28], [0.045, 7.887, 17.633], [0.188, 6.245, 18.938], [7.158, 9.009, 19.836], [1.909, 0.908, 23.146], [2.006, 10.313, 19.441], [0.135, 3.758, 19.864], [3.658, 7.306, 23.578], [3.658, 10.113, 23.518], [7.157, 10.115, 23.526], [7.16, 2.057, 23.576], [3.659, 4.864, 23.523], [6.945, 1.027, 19.421], [7.514, 6.373, 19.215], [5.412, 3.349, 17.771], [8.899, 4.91, 21.57], [7.045, 9.05, 16.065], [8.908, 7.632, 21.762], [8.908, 0.91, 23.148], [5.407, 10.158, 21.565], [5.276, 9.318, 17.869], [3.08, 3.683, 14.933], [5.366, 10.279, 19.572], [0.126, 9.464, 19.92], [1.909, 6.158, 23.15], [1.947, 3.975, 17.571], [1.869, 8.918, 18.054], [8.898, 10.159, 21.564], [0.271, 8.797, 15.851], [7.157, 4.866, 23.532], [5.408, 4.91, 21.569], [5.41, 0.909, 23.15], [5.442, 6.794, 17.503], [7.172, 7.828, 17.748], [8.741, 3.893, 17.601], [3.659, 2.054, 23.576], [0.16, 3.495, 22.05], [0.131, 2.674, 17.387], [1.872, 4.976, 19.422], [1.906, 4.906, 21.568], [8.973, 9.157, 17.949], [3.661, 8.744, 22.047], [1.91, 2.38, 21.759], [5.409, 7.631, 21.765], [1.906, 10.155, 21.563], [3.688, 7.819, 17.802], [8.912, 5.024, 19.396], [0.157, 10.114, 23.516], [0.16, 7.306, 23.576], [3.69, 8.954, 19.904], [9.176, 1.394, 18.225], [0.159, 8.743, 22.046], [1.516, 1.467, 18.399], [7.159, 3.5, 22.053], [8.772, 10.367, 19.501], [7.16, 7.308, 23.579], [3.66, 3.495, 22.05], [0.125, 4.226, 15.721], [7.242, 2.494, 18.08], [0.161, 2.055, 23.575], [8.908, 6.16, 23.153], [5.411, 2.382, 21.764], [8.838, 6.88, 16.925], [1.854, 5.038, 15.562], [5.41, 6.159, 23.154], [8.909, 2.383, 21.762], [0.158, 4.864, 23.521], [7.355, 3.687, 19.862], [5.369, 10.208, 15.944], [3.45, 3.696, 19.866], [1.909, 7.629, 21.76], [3.263, 6.336, 19.096], [7.158, 8.749, 22.05], [1.978, 8.29, 15.065], [1.561, 6.566, 14.013], [2.24, 1.558, 14.887], [9.154, 0.879, 10.019], [4.956, 6.233, 12.987], [2.134, 6.788, 16.601], [1.488, 8.812, 12.967], [8.96, 10.381, 15.954], [3.814, 0.984, 19.419], [5.398, 5.205, 19.26], [7.514, 9.171, 12.919], [5.247, 3.091, 15.499], [0.214, 1.493, 15.868], [8.634, 5.212, 15.548], [6.566, 4.77, 14.69], [3.985, 1.299, 16.348], [3.474, 2.474, 18.152]]}, "structure_after_r2SCAN": {"cell_angstrom": [10.5, 10.5, 29.0], "elements": "O Si O O O O O O O O O O O Si Si Si O O Si Si O O O O Si Si O Si Si O Si O Si O O O O Si O Si Si O O O Si O O O O O Si O O O O O O O Si O Si O Si O O Si Si Si Si O O O Hf O O Hf Hf O O O O O O O O O O O O Hf O O O Hf O Hf O O O O O O Hf O Hf O O Hf Hf Hf O O Hf O O O Hf Hf O O O O Hf O Hf Hf O Hf O Hf O Hf O O Hf Hf O O O Hf O O O Hf Sc O Ca Ca O O O Ca O Ca O Ca O Ca O O Sc", "tags": "01100111000100001100110111110001100100111000001010010110000111100011001111121122222111212221111211212221112211212222112211212122112221122211121211111111111111111", "positions_angstrom": [[9.02, 7.674, 6.303], [8.238, 7.838, 12.367], [3.319, 7.253, 10.983], [6.569, 7.898, 8.913], [5.704, 0.952, 7.954], [5.359, 8.724, 11.648], [7.444, 6.468, 12.783], [2.669, 1.732, 9.938], [7.184, 9.766, 6.365], [5.627, 4.313, 5.737], [6.888, 3.154, 7.621], [1.316, 3.11, 11.744], [9.786, 10.264, 6.262], [10.114, 6.482, 6.641], [3.222, 9.884, 6.583], [6.782, 3.162, 5.993], [6.67, 1.513, 16.082], [9.639, 7.642, 13.113], [4.653, 4.762, 7.002], [9.652, 3.538, 6.277], [5.631, 6.204, 10.586], [0.795, 7.366, 10.947], [3.261, 10.345, 8.135], [5.844, 2.72, 9.994], [6.243, 5.416, 13.176], [2.051, 6.733, 10.153], [2.18, 0.822, 12.466], [0.595, 7.092, 12.592], [9.175, 4.836, 8.899], [6.327, 1.685, 5.503], [5.993, 0.391, 6.431], [7.176, 10.124, 10.388], [1.174, 10.097, 11.847], [0.166, 2.249, 6.136], [3.303, 5.57, 6.578], [0.147, 5.429, 12.348], [5.41, 5.811, 7.968], [2.508, 6.942, 6.995], [3.532, 9.138, 15.549], [5.626, 2.648, 11.609], [7.709, 8.821, 9.623], [2.224, 7.022, 8.587], [3.272, 8.268, 6.502], [9.987, 6.098, 8.233], [8.67, 9.215, 6.793], [1.891, 0.118, 5.962], [8.4, 7.862, 10.75], [4.352, 3.371, 7.839], [6.484, 1.299, 12.009], [10.084, 5.055, 5.831], [0.534, 0.724, 6.665], [9.824, 4.168, 10.243], [1.067, 7.062, 6.283], [1.871, 9.829, 10.365], [6.232, 3.988, 12.278], [8.748, 9.251, 8.415], [8.274, 3.358, 5.421], [9.363, 3.619, 7.861], [5.638, 2.512, 8.428], [10.221, 0.197, 11.678], [6.211, 10.017, 12.301], [4.046, 2.592, 11.978], [0.652, 4.482, 11.179], [4.597, 10.316, 5.863], [0.81, 0.624, 8.295], [6.348, 6.304, 9.168], [2.563, 2.105, 11.522], [4.794, 7.206, 11.578], [2.168, 0.381, 9.184], [7.698, 5.417, 9.163], [5.306, 10.4, 13.595], [1.84, 5.118, 10.266], [-0.215, 8.308, 17.637], [0.059, 6.63, 18.806], [6.916, 9.32, 19.516], [1.68, 1.214, 22.79], [1.822, 10.592, 19.081], [-0.104, 4.084, 19.466], [3.429, 7.613, 23.222], [3.429, 10.42, 23.162], [6.928, 10.422, 23.17], [6.931, 2.363, 23.221], [3.43, 5.17, 23.168], [6.709, 1.334, 19.092], [7.158, 6.676, 19.126], [5.201, 3.576, 17.424], [8.67, 5.217, 21.214], [6.84, 9.086, 15.749], [8.679, 7.938, 21.406], [8.679, 1.216, 22.792], [5.178, 10.465, 21.209], [5.122, 9.554, 17.566], [2.89, 3.693, 14.721], [5.133, 10.608, 19.224], [-0.108, 9.666, 19.467], [1.68, 6.464, 22.795], [1.776, 4.213, 17.3], [1.702, 9.194, 17.669], [8.669, 10.465, 21.208], [-0.011, 8.806, 15.709], [6.928, 5.172, 23.176], [5.179, 5.216, 21.213], [5.181, 1.215, 22.794], [5.25, 7.021, 17.264], [6.911, 8.093, 17.625], [8.522, 4.2, 17.238], [3.43, 2.361, 23.22], [-0.069, 3.801, 21.694], [-0.103, 2.96, 17.093], [1.658, 5.274, 19.123], [1.677, 5.212, 21.212], [8.646, 9.528, 17.605], [3.432, 9.05, 21.691], [1.681, 2.686, 21.403], [5.18, 7.938, 21.409], [1.677, 10.461, 21.207], [3.531, 8.036, 17.568], [8.678, 5.444, 18.969], [-0.072, 10.42, 23.16], [-0.069, 7.613, 23.22], [3.474, 9.256, 19.542], [8.988, 1.769, 18.042], [-0.07, 9.05, 21.69], [1.338, 1.697, 17.981], [6.93, 3.806, 21.697], [8.502, 10.716, 19.177], [6.931, 7.614, 23.223], [3.431, 3.801, 21.694], [-0.025, 4.506, 15.48], [7.058, 2.803, 17.755], [-0.068, 2.361, 23.219], [8.678, 6.467, 22.798], [5.182, 2.688, 21.408], [8.656, 6.998, 17.101], [1.782, 5.151, 15.351], [5.181, 6.466, 22.798], [8.68, 2.689, 21.406], [-0.071, 5.171, 23.165], [7.154, 4.0, 19.478], [5.239, 10.34, 15.604], [3.247, 3.975, 19.536], [1.68, 7.935, 21.405], [3.082, 6.629, 18.898], [6.929, 9.055, 21.694], [1.798, 8.385, 14.979], [1.582, 6.649, 13.844], [2.028, 1.556, 14.858], [8.605, 1.226, 10.815], [4.886, 6.314, 12.945], [2.215, 6.899, 16.342], [1.356, 8.864, 12.88], [8.716, 10.49, 15.524], [3.567, 1.283, 19.145], [5.174, 5.416, 18.956], [7.602, 9.278, 12.855], [5.092, 3.157, 15.199], [-0.1, 1.716, 15.606], [8.568, 5.634, 15.355], [6.5, 4.91, 14.654], [3.876, 1.423, 16.117], [3.287, 2.756, 17.846]]}, "run_times": ["melt and quench of 2 cells with the learned potential PET-MAD, 64 runs (161 atoms): 2,062 to 7,058 s each on 4 vCPUs (AMD EPYC, Intel Xeon).", "r²SCAN relaxation, 128 runs (161 atoms): 92 to 856 s each on 16 vCPUs (AMD EPYC, Intel Xeon).", "HSE06 single point, 4 runs (161 atoms): 427 to 442 s each on 16 vCPUs (AMD EPYC)."]}